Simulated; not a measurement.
{"formula": "PtSnSe", "space_group": "Pca2_1", "property": "point defect", "of": {"defect": "Sn vacancy"}, "method": {"name": "HSE06 supercell at one k-point, with the atoms held where r²SCAN left them after a search in PBEsol, and corrected for its size", "program": "VASP 6.6.1, with our DFT code for the band gap and the permittivities, our DFT code for the step to the valence-band top, and pydefect 0.10.1 for the correction", "known_error": "This sort of defect wasn't checked systematically, but donors' levels deeper than 0.1 eV were 0.3 eV from measured ones on average, and anion vacancies' 0.5 eV. Any check of this hybrid's levels against measurement, here or in the notes, used r²SCAN's step from the supercell's highest filled level to the valence-band top. None was repeated with the hybrid's own step, which is used here. That step is calculated in our DFT code, and is taken to be the same in VASP."}, "notes": ["Charges from +2 to −4 were calculated, in a supercell of 48 atoms whose images lie 10.9 Å apart. There, at one mean-value k-point, away from Γ, VASP relaxed 23 defect structures with PBEsol, and then, with r²SCAN, the best at each charge that the defect held. A relaxation stops, often at its first step in the second functional, once it is predicted to gain under 4 meV more in the first or 8 meV in the second, and that gain is counted. One that runs out of steps may have up to 50 meV left. The size correction (after Kumagai and Oba) uses a static permittivity of 25 to 29 by axis.", "This method has missed carriers that trap themselves on low-spin Co in its oxides, so it may miss one on Pt here, and a level near a band edge may in truth be deeper."], "caution": "Some of these results are doubtful; see the notes after them.", "values": {"host_band_gap_eV": 0.64, "stable_charges": [2, 1, 0], "transition_levels": [{"charges": "+2/+1", "above_valence_band_eV": null, "below_conduction_band_eV": null}, {"charges": "+1/0", "above_valence_band_eV": null, "below_conduction_band_eV": null}]}, "structure": {"cell": {"a": 6.319, "b": 6.335, "c": 6.297}, "sites": [["Pt", "4a", 0.0009, 0.2457, 0], ["Sn", "4a", 0.1207, 0.6276, 0.1201], ["Se", "4a", 0.1223, 0.1286, 0.3783]], "relaxed_in": "r²SCAN", "starting_structure": "a calculated one from the Materials Cloud three-dimensional crystals database, as copied in the data set Massive Atomic Diversity"}, "ground_state": {"method": "r²SCAN", "program": "our DFT code", "energy_above_hull_meV_per_atom": 0, "magnetic_order": "none"}, "notes_on_the_results": {"notes": ["VASP then ran HSE06 on three of the defect's structures and on the perfect cell, with the atoms held. Those are the states that were stable in r²SCAN or might become so, and the hybrid hasn't tested any other charge. The valence-band top is the perfect cell's highest level, moved by HSE06's own step from its k-point to the true top, and the gap of 0.6 eV is HSE06's by our DFT code. These values leave out spin–orbit coupling, which hardly changes the ground state's gap. The step from the perfect cell's highest filled level to the valence-band top is 0.43 eV, by two HSE06 runs in our DFT code on r²SCAN's structures: the perfect supercell at its one k-point, and the crystal's own cell on a k-mesh. Having only one k-point shifts that level, usually downwards through the exact exchange, and counting the step from it cancels that error.", "A carrier is widely spread in the hybrid. In so small a cell its exchange with itself and the size correction then make its level too deep, so that isn't settled.", "As the Fermi level rises through the gap, the defect's charge goes from +2 to +1, then 0. (+2/+1) isn't settled, and came out 0.45 eV above the valence-band top and 0.20 eV below the conduction-band bottom. (+1/0) isn't settled, and came out 0.60 eV above the valence-band top and 0.05 eV below the conduction-band bottom. No negative state was found to be stable in the gap.", "Counting from the valence-band top, the study from r²SCAN's energies, in the same gap, has (+2/+1) at 0.49 eV; (+1/0) at 0.64 eV.", "At a charge of 0, one Se atom nearby moves 2.5 Å, into the empty site, and then has 3 Pt at 2.59 to 2.63 Å. At a charge of +1, with one unpaired electron and 47% of the atoms' spin on four Pt and one Sn, one Se atom nearby moves 2.5 Å, into the empty site, and then has 3 Pt at 2.60 Å. At a charge of +2, one Se atom nearby moves 2.5 Å, into the empty site, and then has 3 Pt at 2.59 Å.", "At a charge of +1 and 0 a carrier has a wide orbital, which in so small a cell gains up to 0.13 eV too much by exchange with itself, so it may be bound that much less.", "At a charge of 0, +1 and +2 it has in effect become Se on Sn's site beside a vacancy of Se. No barrier to that change was calculated, so a plain vacancy may persist, with other levels. Only the nearest neighbours are listed, so longer bonds may be left out.", "The remaining notes are on the crystal's structure and ground state.", "In r²SCAN, a gap as narrow as this crystal's is often half the real one, or less."]}, "run_times": {"this_property": ["Our DFT code, r²SCAN single point (12 atoms, 36 k-points): 12 s on 4 vCPUs (AMD EPYC).", "Our DFT code, HSE06 single point with band energies, 2 runs (12 atoms, 54 k-points): 1.8 min (bands at 1 k-point) and 2.9 min (bands at 6 k-points) on 16 vCPUs (AMD EPYC).", "Our DFT code, HSE06 single point (12 atoms, 54 k-points): 75 s on 16 vCPUs (AMD EPYC).", "Our DFT code, r²SCAN single point with band energies (12 atoms, 5×5×5 k-mesh, bands at 4 k-points): 19 s on 4 vCPUs (AMD EPYC).", "Our DFT code, r²SCAN DFPT Γ-point phonons, permittivity and Born charges with their ground state (12 atoms, 150 k-points, 576-point k-mesh for the density and further k-points of its own for the field's response): 5.6 min on 16 vCPUs (AMD EPYC).", "pydefect, finite-size charge corrections, 28 runs: 2 to 3 s each on 4 vCPUs, summing to 62 s.", "Our DFT code, HSE06 single point of the perfect supercell for the step to the valence-band top (48 atoms, 1 k-point): 30 s on 16 vCPUs (Intel Xeon).", "Our DFT code, HSE06 single point with band edges for the step to the valence-band top (12 atoms, 64 k-points): 52 s on 16 vCPUs (Intel Xeon).", "Its runs, timed or not, include those on the perfect crystal, and the semilocal search for the defect's structures."]}}